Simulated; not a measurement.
{"material": "amorphous Y₂O₃ on SiGe₃", "family": "amorphous insulators on silicon, germanium and other cubic channels", "design": {"channel": "SiGe3", "host": "Y", "guest": null, "share": 0.1, "nitrogen": 0}, "what": "one periodic stack of amorphous Y₂O₃ and SiGe₃(001), with two interfaces", "formula": "Y46Ge64O85Si24", "method": "A stack is periodic, with two abrupt interfaces on SiGe₃(001), and has no native oxide, interlayer, hydrogen or fixed charge. The insulator has just enough extra anions to take the electrons of the faces' cut bonds. The channel is an unstrained, ordered cell of eight atoms, and not a random alloy. The insulator was melted and quenched between the faces by the learned potential PET-MAD, with every mass set to 25 u, under restraints that keep the channel whole, its back bonds free of anions, the anions apart and the film unpolarised. Then r²SCAN relaxed it for up to about eight steps at one k-point, with the channel's inner planes held, and lined up the two sides by the potentials at their atoms. The insulator's edges are medians over 6 cells of the glass alone, which PET-MAD quenched and r²SCAN relaxed. They are from PBE0 with 1/ε∞ of exact exchange, in one snapshot of PET-MAD's zero-point and 300 K vibrations. The channel's edges are HSE06's at r²SCAN's lattice, with the valence edge raised as spin–orbit coupling raises r²SCAN's. The code is our DFT code, but for the channel's lattice and spin–orbit shift and the glass's ε∞, which are VASP's.", "check_against_measurements": {"summary": "This method failed its check, against internal photoemission from one group on 12 channels and photoemission from seven groups on silicon. Between channels, a change in the insulator's conduction edge over the channel's valence edge was 0.68 eV off (root mean square), where 0.5 was allowed and predicting no change gives 0.70. A change of insulator was 0.69 eV off for electrons, against 0.64, and 0.87 for holes, against 0.92. Without silica, both were about twice as far off as predicting no change. Against internal photoemission, the conduction edges of insulators other than silica lay 0.5 eV too low on silicon, on average, and 0.5 eV too high on germanium. Barriers for holes were 0.7 eV too high on average, and Al₂O₃'s and HfO₂'s on silicon 0.9 to 2.3 eV too high. Nine of the alloy channels weren't compared, SiGe among them. The channel's gap, which the barrier for electrons subtracts, is unchecked, as are the density, the permittivity and the bonds.", "properties": {}}, "caveats": ["The potential feels no long-range field, and it sets where the ions near the interface end up, and so the interface's dipole. Melting eight pairs again in r²SCAN moved their mean barriers by up to 0.7 eV, and the standard errors leave that out.", "A stack has a gap if r²SCAN gives it over 0.3 eV at its one k-point. The others are averaged in, and the mean is unsound if they are the majority.", "By our own rule, a cell is partly crystallised if its cations' strongest Bragg peak is over half a perfect crystal's. Glassy ones have 0.15 to 0.4 of it, and some lie between.", "The hybrid's gaps of these glasses can miss those of real films by about 2 eV either way. Silica's is 9.9 eV against a measured 8.9 (Afanas'ev and Stesmans, 2000)."], "this_stack": {"electron_barrier_ev": 2.265, "hole_barrier_ev": 2.381, "r2scan_gap_at_one_k_point_ev": 1.25}, "mean_of_all_stacks": {"electron_barrier_ev": 2.271, "hole_barrier_ev": 2.374, "percent_with_a_gap": 100.0}, "partly_crystallised": false, "strongest_bragg_peak_of_the_cations": 0.389, "mean_atom_of_the_channel_faces": {"bonds_to_insulator_anions": 2.0, "bonds_to_insulator_cations": 0.0, "bonds_along_the_face": 0.0, "share_with_under_four_bonds": 0.0}, "largest_force_left_ev_angstrom": 0.152, "quench_ps": 13.8, "structure_from_learned_potential": {"lattice_angstrom": [[11.229, 0.0, 0.0], [0.0, 11.229, 0.0], [0.0, 0.0, 31.588]], "sites_fractional": [["Ge", 0.9653, 0.9889, 0.4497], ["Ge", 0.2507, 0.2742, 0.4422], ["Ge", 0.0227, 0.5269, 0.4465], ["Ge", 0.2429, 0.7539, 0.4465], ["Ge", 0.5311, 0.0336, 0.4477], ["Ge", 0.7401, 0.2402, 0.4379], ["Ge", 0.4872, 0.4852, 0.4394], ["Ge", 0.767, 0.7618, 0.4389], ["Ge", 0.3714, 0.1245, 0.4031], ["Ge", 0.3725, 0.6322, 0.3999], ["Ge", 0.8721, 0.118, 0.3969], ["Ge", 0.8825, 0.6255, 0.3972], ["Si", 0.1214, 0.3868, 0.3979], ["Si", 0.1211, 0.8885, 0.4044], ["Si", 0.6256, 0.3768, 0.3958], ["Si", 0.626, 0.8836, 0.4008], ["Si", 0.2482, 0.9999, 0.3583], ["Si", 0.2501, 0.5036, 0.3555], ["Si", 0.7468, 0.9971, 0.3546], ["Si", 0.7522, 0.5007, 0.3556], ["Ge", 0.0006, 0.2523, 0.3564], ["Ge", 0.0085, 0.7575, 0.3563], ["Ge", 0.4971, 0.2488, 0.3558], ["Ge", 0.5031, 0.7559, 0.357], ["Ge", 0.1264, 0.1236, 0.3111], ["Ge", 0.3736, 0.3764, 0.3111], ["Ge", 0.1264, 0.6236, 0.3111], ["Ge", 0.3736, 0.8764, 0.3111], ["Ge", 0.6264, 0.1236, 0.3111], ["Ge", 0.8736, 0.3764, 0.3111], ["Ge", 0.6264, 0.6236, 0.3111], ["Ge", 0.8736, 0.8764, 0.3111], ["Ge", 0.0014, 0.9986, 0.2656], ["Ge", 0.2486, 0.2514, 0.2656], ["Ge", 0.0014, 0.4986, 0.2656], ["Ge", 0.2486, 0.7514, 0.2656], ["Ge", 0.5014, 0.9986, 0.2656], ["Ge", 0.7486, 0.2514, 0.2656], ["Ge", 0.5014, 0.4986, 0.2656], ["Ge", 0.7486, 0.7514, 0.2656], ["Ge", 0.3736, 0.1236, 0.2212], ["Ge", 0.3736, 0.6236, 0.2212], ["Ge", 0.8736, 0.1236, 0.2212], ["Ge", 0.8736, 0.6236, 0.2212], ["Si", 0.1264, 0.3764, 0.2212], ["Si", 0.1264, 0.8764, 0.2212], ["Si", 0.6264, 0.3764, 0.2212], ["Si", 0.6264, 0.8764, 0.2212], ["Si", 0.2486, 0.9986, 0.1777], ["Si", 0.2486, 0.4986, 0.1777], ["Si", 0.7486, 0.9986, 0.1777], ["Si", 0.7486, 0.4986, 0.1777], ["Ge", 0.0014, 0.2514, 0.1777], ["Ge", 0.0014, 0.7514, 0.1777], ["Ge", 0.5014, 0.2514, 0.1777], ["Ge", 0.5014, 0.7514, 0.1777], ["Ge", 0.1264, 0.1236, 0.1333], ["Ge", 0.3736, 0.3764, 0.1333], ["Ge", 0.1264, 0.6236, 0.1333], ["Ge", 0.3736, 0.8764, 0.1333], ["Ge", 0.6264, 0.1236, 0.1333], ["Ge", 0.8736, 0.3764, 0.1333], ["Ge", 0.6264, 0.6236, 0.1333], ["Ge", 0.8736, 0.8764, 0.1333], ["Ge", 0.9995, 0.0032, 0.0879], ["Ge", 0.2491, 0.2527, 0.088], ["Ge", 0.0032, 0.5, 0.086], ["Ge", 0.2464, 0.753, 0.0872], ["Ge", 0.5011, 0.0017, 0.0848], ["Ge", 0.7475, 0.2519, 0.0846], ["Ge", 0.5047, 0.4934, 0.0866], ["Ge", 0.7451, 0.7561, 0.0882], ["Ge", 0.3673, 0.1272, 0.0411], ["Ge", 0.3708, 0.6194, 0.0456], ["Ge", 0.8801, 0.1286, 0.0411], ["Ge", 0.8695, 0.6288, 0.0446], ["Si", 0.1364, 0.381, 0.0423], ["Si", 0.1266, 0.886, 0.0433], ["Si", 0.6244, 0.3714, 0.0369], ["Si", 0.6344, 0.8837, 0.0403], ["Si", 0.2227, 0.0279, 0.9974], ["Si", 0.2754, 0.4825, 0.9976], ["Si", 0.7811, 0.9877, 0.997], ["Si", 0.7291, 0.5274, 0.0008], ["Ge", 0.0242, 0.2476, 0.9974], ["Ge", 0.9809, 0.7773, 0.0016], ["Ge", 0.4727, 0.2585, 0.99], ["Ge", 0.5063, 0.739, 0.0032], ["Y", 0.6476, 0.0069, 0.8991], ["O", 0.6045, 0.8354, 0.6622], ["Y", 0.0486, 0.272, 0.8861], ["O", 0.6438, 0.1712, 0.8511], ["Y", 0.1361, 0.6977, 0.8383], ["O", 0.2801, 0.9639, 0.9563], ["O", 0.1406, 0.8555, 0.7954], ["O", 0.2309, 0.9663, 0.5774], ["O", 0.6854, 0.8081, 0.9085], ["O", 0.9954, 0.0758, 0.4947], ["O", 0.9339, 0.1948, 0.6834], ["Y", 0.6166, 0.6292, 0.9174], ["O", 0.4877, 0.9959, 0.499], ["Y", 0.2443, 0.8188, 0.6372], ["O", 0.4242, 0.2511, 0.7639], ["O", 0.3289, 0.7373, 0.6937], ["O", 0.2932, 0.9912, 0.6669], ["Y", 0.3319, 0.3227, 0.7072], ["Y", 0.3907, 0.8951, 0.5485], ["O", 0.6548, 0.4633, 0.794], ["O", 0.2294, 0.5552, 0.9567], ["Y", 0.8102, 0.9388, 0.6414], ["O", 0.3873, 0.5073, 0.7351], ["O", 0.5228, 0.507, 0.4924], ["Y", 0.7613, 0.7579, 0.846], ["O", 0.724, 0.3238, 0.6472], ["Y", 0.0162, 0.389, 0.6952], ["O", 0.0607, 0.491, 0.8662], ["O", 0.9537, 0.0203, 0.7766], ["O", 0.0359, 0.7322, 0.9507], ["O", 0.4489, 0.7409, 0.9507], ["O", 0.0919, 0.2512, 0.8157], ["O", 0.9921, 0.4098, 0.6262], ["O", 0.1256, 0.6802, 0.6065], ["O", 0.8873, 0.8975, 0.9774], ["O", 0.7708, 0.5701, 0.873], ["O", 0.3343, 0.7233, 0.7893], ["O", 0.3783, 0.3696, 0.4527], ["O", 0.4097, 0.7691, 0.6], ["Y", 0.8123, 0.7639, 0.5385], ["O", 0.0135, 0.9653, 0.6343], ["O", 0.2772, 0.7844, 0.5005], ["O", 0.8404, 0.3525, 0.5611], ["O", 0.732, 0.5942, 0.5635], ["Y", 0.2457, 0.7588, 0.9392], ["O", 0.5997, 0.5463, 0.6352], ["O", 0.6463, 0.8681, 0.5554], ["O", 0.4708, 0.9716, 0.8738], ["O", 0.4767, 0.1838, 0.9412], ["Y", 0.501, 0.0203, 0.6669], ["O", 0.3008, 0.6643, 0.8822], ["O", 0.3303, 0.3098, 0.5873], ["O", 0.0214, 0.0808, 0.8742], ["Y", 0.5175, 0.1094, 0.794], ["O", 0.7008, 0.1264, 0.7676], ["O", 0.8269, 0.7572, 0.6134], ["O", 0.8055, 0.9575, 0.8586], ["O", 0.3503, 0.4645, 0.829], ["Y", 0.6849, 0.3821, 0.8547], ["O", 0.989, 0.3201, 0.9502], ["O", 0.1065, 0.8121, 0.7049], ["Y", 0.2093, 0.6002, 0.7374], ["O", 0.4914, 0.9541, 0.7441], ["Y", 0.127, 0.0468, 0.8112], ["Y", 0.4845, 0.5642, 0.7927], ["Y", 0.5217, 0.3545, 0.6218], ["Y", 0.7038, 0.4478, 0.5205], ["O", 0.2461, 0.5177, 0.5513], ["O", 0.8196, 0.3223, 0.4757], ["O", 0.9991, 0.8108, 0.5374], ["Y", 0.8311, 0.1213, 0.8205], ["Y", 0.1956, 0.4714, 0.6171], ["O", 0.8646, 0.5647, 0.684], ["Y", 0.4683, 0.6097, 0.6838], ["Y", 0.9787, 0.9081, 0.9017], ["O", 0.1318, 0.6418, 0.4594], ["O", 0.6898, 0.0613, 0.6768], ["O", 0.1799, 0.2421, 0.6674], ["Y", 0.9947, 0.2878, 0.5162], ["O", 0.854, 0.8788, 0.4662], ["O", 0.7358, 0.6701, 0.4819], ["O", 0.784, 0.5168, 0.9541], ["Y", 0.7565, 0.2184, 0.7101], ["Y", 0.2923, 0.8838, 0.7412], ["O", 0.1221, 0.5517, 0.6797], ["O", 0.9548, 0.7383, 0.8673], ["Y", 0.9719, 0.8319, 0.7583], ["Y", 0.7978, 0.4956, 0.6217], ["Y", 0.9358, 0.5725, 0.9094], ["O", 0.6448, 0.1377, 0.4683], ["O", 0.1996, 0.2776, 0.4948], ["Y", 0.607, 0.7273, 0.6045], ["O", 0.8761, 0.3844, 0.7467], ["O", 0.1631, 0.3958, 0.7495], ["Y", 0.3706, 0.3887, 0.5272], ["O", 0.0023, 0.4924, 0.5005], ["O", 0.6005, 0.6549, 0.7334], ["Y", 0.1312, 0.6653, 0.5345], ["O", 0.2019, 0.0582, 0.7467], ["O", 0.7947, 0.7455, 0.7767], ["O", 0.1287, 0.1285, 0.979], ["O", 0.8719, 0.3122, 0.8469], ["Y", 0.3408, 0.4635, 0.8977], ["O", 0.1687, 0.8604, 0.8853], ["O", 0.5618, 0.7028, 0.8397], ["O", 0.3203, 0.1068, 0.8297], ["Y", 0.0372, 0.992, 0.5634], ["Y", 0.092, 0.0708, 0.6916], ["Y", 0.9828, 0.7083, 0.6601], ["Y", 0.2801, 0.2967, 0.8096], ["Y", 0.0028, 0.418, 0.8004], ["O", 0.7216, 0.0589, 0.9593], ["Y", 0.6344, 0.0622, 0.55], ["O", 0.5627, 0.342, 0.554], ["O", 0.618, 0.6219, 0.9914], ["O", 0.053, 0.1885, 0.5726], ["Y", 0.8959, 0.2314, 0.6121], ["Y", 0.6655, 0.8427, 0.7289], ["O", 0.8533, 0.8444, 0.7006], ["Y", 0.2846, 0.1442, 0.6141], ["O", 0.4449, 0.2101, 0.6626], ["O", 0.5355, 0.4649, 0.8942], ["O", 0.0461, 0.6165, 0.7801], ["O", 0.368, 0.4582, 0.653], ["Y", 0.3389, 0.1013, 0.9004], ["O", 0.3708, 0.3859, 0.9769], ["O", 0.811, 0.0618, 0.5822], ["O", 0.2529, 0.2836, 0.8873], ["Y", 0.406, 0.8021, 0.8488], ["O", 0.48, 0.0469, 0.5923], ["Y", 0.7702, 0.5613, 0.7472]]}, "structure_after_r2scan": {"lattice_angstrom": [[11.229, 0.0, 0.0], [0.0, 11.229, 0.0], [0.0, 0.0, 31.588]], "sites_fractional": [["Ge", 0.9666, 0.9865, 0.4478], ["Ge", 0.2478, 0.2671, 0.4421], ["Ge", 0.0173, 0.5182, 0.4478], ["Ge", 0.2349, 0.741, 0.4462], ["Ge", 0.5314, 0.0196, 0.4463], ["Ge", 0.7371, 0.2304, 0.4375], ["Ge", 0.4832, 0.4744, 0.4439], ["Ge", 0.764, 0.7669, 0.4403], ["Ge", 0.3692, 0.1182, 0.4042], ["Ge", 0.3744, 0.6251, 0.4025], ["Ge", 0.8727, 0.1159, 0.3958], ["Ge", 0.8764, 0.6233, 0.4002], ["Si", 0.12, 0.3825, 0.3987], ["Si", 0.1208, 0.8816, 0.4045], ["Si", 0.6238, 0.3738, 0.398], ["Si", 0.6278, 0.8804, 0.3986], ["Si", 0.2468, 0.9964, 0.3579], ["Si", 0.2496, 0.5015, 0.3561], ["Si", 0.747, 0.9967, 0.3532], ["Si", 0.75, 0.4986, 0.3562], ["Ge", 0.0002, 0.2518, 0.3555], ["Ge", 0.0045, 0.7521, 0.3569], ["Ge", 0.4954, 0.2469, 0.3565], ["Ge", 0.5003, 0.7516, 0.3568], ["Ge", 0.1264, 0.1236, 0.3111], ["Ge", 0.3736, 0.3764, 0.3111], ["Ge", 0.1264, 0.6236, 0.3111], ["Ge", 0.3736, 0.8764, 0.3111], ["Ge", 0.6264, 0.1236, 0.3111], ["Ge", 0.8736, 0.3764, 0.3111], ["Ge", 0.6264, 0.6236, 0.3111], ["Ge", 0.8736, 0.8764, 0.3111], ["Ge", 0.0014, 0.9986, 0.2656], ["Ge", 0.2486, 0.2514, 0.2656], ["Ge", 0.0014, 0.4986, 0.2656], ["Ge", 0.2486, 0.7514, 0.2656], ["Ge", 0.5014, 0.9986, 0.2656], ["Ge", 0.7486, 0.2514, 0.2656], ["Ge", 0.5014, 0.4986, 0.2656], ["Ge", 0.7486, 0.7514, 0.2656], ["Ge", 0.3736, 0.1236, 0.2212], ["Ge", 0.3736, 0.6236, 0.2212], ["Ge", 0.8736, 0.1236, 0.2212], ["Ge", 0.8736, 0.6236, 0.2212], ["Si", 0.1264, 0.3764, 0.2212], ["Si", 0.1264, 0.8764, 0.2212], ["Si", 0.6264, 0.3764, 0.2212], ["Si", 0.6264, 0.8764, 0.2212], ["Si", 0.2486, 0.9986, 0.1777], ["Si", 0.2486, 0.4986, 0.1777], ["Si", 0.7486, 0.9986, 0.1777], ["Si", 0.7486, 0.4986, 0.1777], ["Ge", 0.0014, 0.2514, 0.1777], ["Ge", 0.0014, 0.7514, 0.1777], ["Ge", 0.5014, 0.2514, 0.1777], ["Ge", 0.5014, 0.7514, 0.1777], ["Ge", 0.1264, 0.1236, 0.1333], ["Ge", 0.3736, 0.3764, 0.1333], ["Ge", 0.1264, 0.6236, 0.1333], ["Ge", 0.3736, 0.8764, 0.1333], ["Ge", 0.6264, 0.1236, 0.1333], ["Ge", 0.8736, 0.3764, 0.1333], ["Ge", 0.6264, 0.6236, 0.1333], ["Ge", 0.8736, 0.8764, 0.1333], ["Ge", 0.0001, 0.0016, 0.0882], ["Ge", 0.2501, 0.2512, 0.0882], ["Ge", 0.003, 0.4993, 0.0867], ["Ge", 0.2479, 0.7512, 0.0878], ["Ge", 0.5025, 0.9994, 0.0854], ["Ge", 0.748, 0.2504, 0.0853], ["Ge", 0.505, 0.4927, 0.0871], ["Ge", 0.7475, 0.7524, 0.088], ["Ge", 0.3665, 0.1217, 0.0417], ["Ge", 0.3717, 0.6185, 0.0456], ["Ge", 0.878, 0.1255, 0.0413], ["Ge", 0.8683, 0.622, 0.0435], ["Si", 0.1355, 0.3801, 0.043], ["Si", 0.1264, 0.8806, 0.0439], ["Si", 0.6228, 0.3682, 0.0377], ["Si", 0.6354, 0.8799, 0.0404], ["Si", 0.221, 0.0214, 0.9981], ["Si", 0.2748, 0.4815, 0.9984], ["Si", 0.7822, 0.9819, 0.9971], ["Si", 0.7258, 0.5203, 0.0001], ["Ge", 0.0244, 0.2434, 0.9995], ["Ge", 0.9829, 0.7694, 0.0022], ["Ge", 0.4702, 0.2572, 0.9925], ["Ge", 0.5114, 0.7338, 0.0037], ["Y", 0.6602, 0.986, 0.8968], ["O", 0.5739, 0.7868, 0.6635], ["Y", 0.0447, 0.2461, 0.8888], ["O", 0.6518, 0.1524, 0.8506], ["Y", 0.1465, 0.678, 0.838], ["O", 0.2772, 0.9591, 0.9563], ["O", 0.1402, 0.8345, 0.7943], ["O", 0.2113, 0.9472, 0.5764], ["O", 0.7027, 0.7915, 0.9083], ["O", 0.9943, 0.0683, 0.4945], ["O", 0.9048, 0.1759, 0.6884], ["Y", 0.6051, 0.6222, 0.9132], ["O", 0.5034, 0.9589, 0.4968], ["Y", 0.239, 0.7957, 0.6381], ["O", 0.4192, 0.2222, 0.7697], ["O", 0.3181, 0.7028, 0.6935], ["O", 0.3025, 0.9683, 0.663], ["Y", 0.3317, 0.2814, 0.711], ["Y", 0.3727, 0.8914, 0.5455], ["O", 0.6475, 0.4363, 0.7978], ["O", 0.23, 0.5531, 0.957], ["Y", 0.8103, 0.8944, 0.6353], ["O", 0.393, 0.469, 0.739], ["O", 0.518, 0.4858, 0.4975], ["Y", 0.7649, 0.7365, 0.844], ["O", 0.715, 0.2922, 0.6436], ["Y", 0.0021, 0.3589, 0.7006], ["O", 0.0668, 0.4718, 0.8711], ["O", 0.9589, 0.9999, 0.7692], ["O", 0.0348, 0.7241, 0.9513], ["O", 0.4538, 0.7433, 0.9518], ["O", 0.0869, 0.2243, 0.8186], ["O", 0.9855, 0.3841, 0.6299], ["O", 0.1256, 0.6506, 0.6103], ["O", 0.8899, 0.891, 0.9801], ["O", 0.768, 0.551, 0.8732], ["O", 0.3226, 0.6892, 0.7883], ["O", 0.3743, 0.3588, 0.4558], ["O", 0.3961, 0.757, 0.5932], ["Y", 0.8164, 0.7151, 0.5428], ["O", 0.0002, 0.9766, 0.6337], ["O", 0.2712, 0.7722, 0.4999], ["O", 0.8398, 0.326, 0.5633], ["O", 0.7143, 0.5589, 0.5641], ["Y", 0.253, 0.7534, 0.9363], ["O", 0.5865, 0.5162, 0.6361], ["O", 0.6817, 0.8403, 0.5692], ["O", 0.4818, 0.9629, 0.8719], ["O", 0.4773, 0.1827, 0.944], ["Y", 0.4948, 0.988, 0.6529], ["O", 0.315, 0.6607, 0.8803], ["O", 0.3202, 0.2682, 0.592], ["O", 0.0185, 0.0575, 0.8759], ["Y", 0.5128, 0.0804, 0.8007], ["O", 0.6893, 0.089, 0.7654], ["O", 0.8425, 0.6996, 0.6161], ["O", 0.8078, 0.9383, 0.8519], ["O", 0.32, 0.453, 0.8285], ["Y", 0.6865, 0.3615, 0.8582], ["O", 0.9875, 0.3107, 0.9518], ["O", 0.0992, 0.8113, 0.7022], ["Y", 0.2154, 0.5576, 0.7421], ["O", 0.4752, 0.899, 0.7706], ["Y", 0.1267, 0.0229, 0.8127], ["Y", 0.4791, 0.5364, 0.7982], ["Y", 0.5131, 0.3216, 0.6244], ["Y", 0.6902, 0.4037, 0.5247], ["O", 0.2399, 0.4876, 0.5558], ["O", 0.8153, 0.3018, 0.4783], ["O", 0.9974, 0.7839, 0.5407], ["Y", 0.8284, 0.1068, 0.815], ["Y", 0.1858, 0.4466, 0.6228], ["O", 0.8546, 0.5257, 0.6881], ["Y", 0.4671, 0.5796, 0.6882], ["Y", 0.974, 0.8841, 0.9009], ["O", 0.1275, 0.6296, 0.4616], ["O", 0.684, 0.9997, 0.6747], ["O", 0.1602, 0.214, 0.6733], ["Y", 0.9892, 0.2755, 0.5184], ["O", 0.855, 0.8823, 0.4656], ["O", 0.7173, 0.6861, 0.4837], ["O", 0.7817, 0.4988, 0.9543], ["Y", 0.7082, 0.1719, 0.7028], ["Y", 0.2826, 0.8571, 0.7408], ["O", 0.1136, 0.522, 0.685], ["O", 0.9556, 0.7154, 0.8658], ["Y", 0.9706, 0.8034, 0.7581], ["Y", 0.7897, 0.47, 0.6236], ["Y", 0.9337, 0.5558, 0.9101], ["O", 0.6404, 0.1268, 0.4673], ["O", 0.1954, 0.2605, 0.4948], ["Y", 0.5823, 0.6928, 0.6024], ["O", 0.8803, 0.371, 0.7561], ["O", 0.1634, 0.364, 0.7532], ["Y", 0.3594, 0.3557, 0.5313], ["O", 0.9956, 0.4817, 0.5019], ["O", 0.5942, 0.6287, 0.7376], ["Y", 0.1373, 0.6451, 0.5377], ["O", 0.203, 0.0368, 0.7471], ["O", 0.7931, 0.7223, 0.7753], ["O", 0.1274, 0.1238, 0.9817], ["O", 0.8734, 0.2933, 0.8507], ["Y", 0.3272, 0.4534, 0.8967], ["O", 0.1617, 0.8437, 0.8844], ["O", 0.5637, 0.6883, 0.8409], ["O", 0.3115, 0.0802, 0.8335], ["Y", 0.0177, 0.9732, 0.5596], ["Y", 0.0546, 0.0416, 0.7019], ["Y", 0.9805, 0.6657, 0.6646], ["Y", 0.2738, 0.2728, 0.8123], ["Y", 0.0073, 0.4004, 0.8054], ["O", 0.7278, 0.0472, 0.9571], ["Y", 0.6488, 0.0261, 0.546], ["O", 0.5498, 0.3054, 0.556], ["O", 0.6171, 0.615, 0.9892], ["O", 0.0567, 0.171, 0.5743], ["Y", 0.8953, 0.2026, 0.6159], ["Y", 0.6609, 0.8159, 0.7273], ["O", 0.8497, 0.81, 0.698], ["Y", 0.219, 0.1218, 0.6147], ["O", 0.4919, 0.1823, 0.675], ["O", 0.523, 0.4552, 0.8895], ["O", 0.0506, 0.5955, 0.7815], ["O", 0.36, 0.4197, 0.6578], ["Y", 0.3462, 0.089, 0.9025], ["O", 0.37, 0.3838, 0.979], ["O", 0.8197, 0.0408, 0.5793], ["O", 0.2535, 0.2646, 0.8892], ["Y", 0.4167, 0.804, 0.8361], ["O", 0.4941, 0.0167, 0.5853], ["Y", 0.7638, 0.5321, 0.7512]]}, "definitions": "The barrier for holes is the channel's valence edge less the insulator's, and that for electrons is the insulator's conduction edge less the channel's. By our own rule, the glass's valence edge passes over one filled level for every 20 anions, which in oxides usually puts it 0.2 to 0.7 eV under the highest, and with nitrogen can put it further. Its conduction edge passes over up to as many empty levels that are spread over fewer than ten atoms.", "run_times": ["r²SCAN and HSE06 on the channel's crystal in our DFT code (8 atoms): 227 s on 16 vCPUs (AMD EPYC).", "melt, quench and vibrations of the glass with PET-MAD, 6 runs (100 atoms): 794 to 1,457 s each on 4 vCPUs (AMD EPYC, Intel Xeon).", "r²SCAN relaxation of the glass in our DFT code, 6 runs (100 atoms): 71 to 793 s each on 16 vCPUs (AMD EPYC, Intel Xeon).", "levels of the glass in our DFT code, once with HSE06 and twice with dielectric-dependent PBE0, 6 runs (100 atoms): 268 to 374 s each on 16 vCPUs (AMD EPYC, Intel Xeon).", "melt and quench of the insulator on the channel with PET-MAD, 10 runs (219 atoms): 1,031 to 1,773 s each on 16 vCPUs (AMD EPYC).", "r²SCAN relaxation of the stack in our DFT code, 10 runs (219 atoms): 198 to 738 s each on 16 vCPUs (AMD EPYC, Intel Xeon)."]}